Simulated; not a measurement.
{"material": "amorphous N₅₃Si₄₇ at 2.884 g/cm³", "family": "covalent amorphous films", "design": {"base": "Si", "second": "N", "second_percent": 53, "third": null, "third_percent": 0, "fourth": null, "fourth_percent": 0, "packing": 97}, "nominal_atomic_percent": {"N": 53.0, "Si": 47.0}, "method": "Learned potentials (NEPs) cooled 6 melts of about 100 atoms (starting temperature 4400 to 4800 K) at 7.7 to 34 K/ps, at the design's density. Of several coolings of each, the amorphous one of lowest energy was annealed by the learned potential PET-MAD. The amorphous ones were 6 from NEP89. r²SCAN+rVV10 then relaxed each glass's atoms at 0 K. Springs hindered gas molecules from forming while it was hot, and where there is Si they also hinder any O from bonding to C or H. The density is an input. So fast a quench leaves far more dangling bonds than a real film has, and the composition may really crystallise or unmix. VASP then calculated the cells in r²SCAN+rVV10 at one k-point, without spin. A cell counts as relaxed if no force is over 0.15 eV/Å. A learned potential proposes how the ions follow a strain or a field, and directions in which it slides are pinned. That can leave one cell's modulus a fifth too high. The moduli are Voigt's averages, an upper bound. Neighbours are counted within 0.4 Å of the sum of their covalent radii but not across four-membered rings, and their means are over the atoms other than hydrogen. The mean bond length averages each kind of bond's median, and leaves out bonds to hydrogen. The formation energy is from the elements' crystals and molecules, whose runs had their own cutoff and k-meshes, with no correction. The electrons' responses are plain r²SCAN's. The spectrum is of independent electrons on a finer mesh, with the empty bands raised by HSE06's shift. The index is at 633 nm, from ε∞ in a finite field, with that spectrum's dispersion. A defect's absorption can pull a cell's index below √ε∞.", "check_against_measurements": {"summary": "Against measurements on deposited films, at their measured densities, this method's mean error, and its root-mean-square error in a change, were: Young's modulus 15% high and 31% (9 cases, and 4 with no value); index 31% high and 76% (10 cases, and 7 with no value); dielectric constant κ 4% low and 23% (13 cases, and 1 with no value). Over amorphous materials of all sorts, they were 1% high and 2% for 50 bond lengths, and 1% high and 13% for 53 coordination numbers. The index did no better than predicting no change. No formation energy or thermal conductivity was compared.", "properties": {"Young's modulus": {"bar": "missed, with an error in a change of 31%, against a bar of 22% and 143% for predicting no change", "least_change_taken_as_resolved": "37%"}, "dielectric constant κ": {"bar": "missed, with an error in a change of 23%, against a bar of 15% and 40% for predicting no change", "least_change_taken_as_resolved": "27%"}, "mean bond length": {"bar": "missed, with an error in a change of 2.7% among films, against a bar of 2% and 22% for predicting no change", "least_change_taken_as_resolved": "4%"}, "mean coordination number": {"bar": "missed, with an error in a change of 13% (15% among films), against a bar of 10% and 69% for predicting no change", "least_change_taken_as_resolved": "17%"}}, "failed": {"refractive index": "an error in a change of 76%, against a bar of 3.5% and 18% for predicting no change"}}, "caution": "Some of these results are doubtful; see the notes after them.", "density_g_per_cm3": {"mean": 2.884, "standard_error": 0.0, "cells": 6}, "youngs_modulus_gpa": {"mean": 243.34, "standard_error": 4.544, "cells": 6}, "refractive_index": {"mean": 2.238, "standard_error": 0.035, "cells": 4}, "static_dielectric_constant": {"mean": 9.61, "standard_error": 0.47, "cells": 3}, "mean_coordination": {"mean": 3.477, "standard_error": 0.01, "cells": 6}, "mean_bond_length_angstrom": {"mean": 1.807, "standard_error": 0.003, "cells": 6}, "formation_energy_ev_per_atom": {"mean": -0.956, "standard_error": 0.009, "cells": 6}, "pressure_gpa": {"mean": -6.307, "standard_error": 0.791, "cells": 6}, "reuss_lower_bound_on_youngs_modulus_gpa": 236.883, "neighbours": {"N": {"Si": {"number": 3.035, "median_distance_angstrom": 1.763}}, "Si": {"N": {"number": 3.422, "median_distance_angstrom": 1.763}, "Si": {"number": 0.553, "median_distance_angstrom": 2.354}}}, "notes_on_the_results": {"remarks": ["Cell 2 gave no ions' response. The learned potential, which proposes the ions' moves, kept sliding into other minima.", "Cell 4's response to a field is kept, but is doubtful. Its gap in r²SCAN is under 0.25 eV on the spectrum's finer mesh, and defect levels often inflate such a cell's ε∞, which here is 5.7.", "Where a cell's gap on that mesh is over 0.25 eV, ε∞ is 5.0, 4.9, 4.7.", "HSE06's highest filled and lowest empty levels at Γ, which may be a defect's, lie 1.35, 2.26, 1.78, 0.63 eV apart in the cells. It puts the six levels on each side of the gap 0.67 eV further apart, on average, than r²SCAN does.", "The cells' own indices are 2.297, 2.295, 2.155, 2.211.", "These cells' mean spectrum absorbs at the index's wavelength (α is about 20,000 cm⁻¹), so that figure is the real part."]}, "run_times": ["melt and quenches on learned NEPs in LAMMPS, and an anneal on PET-MAD-S 1.6, 6 runs (98 to 102 atoms): 5,926 to 8,584 s each on 4 vCPUs (AMD EPYC).", "r²SCAN+rVV10 relaxation in VASP, 6 runs (98 to 102 atoms): 731 to 1,540 s each on 16 vCPUs (AMD EPYC).", "r²SCAN response to a field in VASP, 4 runs (98 to 102 atoms): 710 to 2,116 s each on 16 vCPUs (AMD EPYC, Intel Xeon).", "r²SCAN+rVV10 force constants in VASP, 3 runs (98 to 102 atoms): 328 to 796 s each on 16 vCPUs (AMD EPYC, Intel Xeon).", "r²SCAN+rVV10 elastic constants in VASP, 6 runs (98 to 102 atoms): 687 to 1,414 s each on 16 vCPUs (AMD EPYC).", "HSE06 levels in VASP, 4 runs (98 to 102 atoms): 87 to 179 s each on 16 vCPUs (AMD EPYC, Intel Xeon).", "r²SCAN optical spectrum in VASP, 4 runs (98 to 102 atoms): 377 to 686 s each on 16 vCPUs (AMD EPYC, Intel Xeon).", "r²SCAN+rVV10 force constants in VASP, with no result: 389 s on 16 vCPUs (AMD EPYC)."]}